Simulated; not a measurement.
{"subject": "A step of wet etching: the Sn–O bond of Sn(OH)₃–OGa(OH)₂(H₂O), attacked in water by OH⁻, with 3 further water molecules", "context": "The cluster is a free molecule that stands for one site of an oxide of In, Ga, Zn or Sn, such as IGZO or ITO, with no lattice to hold it. A metal starts with at most four neighbours here, fewer than it has in many solids, and so may react far more easily than its film. Its levels include its uptake of water, which is taken to be fast, so they aren't like for like with a nonmetal's. It can take up only the case's own few waters, which it shares with any second metal, so it may still have too few. The etchant is met in TMAH, KOH and ammonia baths. Clusters and etchants are crossed systematically, so this needn't be a workable etch, and one step's rate isn't a film's etch rate.", "cluster_smiles": "[OH][Ga]([OH])(<-[OH2])[O:2][Sn:1]([OH])([OH])[OH]", "etchant_smiles": "[OH-:3]", "numbered_atoms": "1 is the centre, 2 leaves it, and 3 or an atom like it attacks. Protons on N, O, S and halogens are free to move, so the names are of the starting forms.", "total_charge": -1, "method": {"search": "A learned potential (OrbMol-v2), with a correction for the solvent that we fitted to DFT, searched at random for the complexes, intermediates and saddles, with protons passing directly or by way of the other molecules. It kept only paths on which the named etchant breaks the named bond, though a water may bind the centre too, and which leave the cluster's other bonds whole. So an attack by another of the molecules, on another bond or on a capping group may be faster. It also left out structures with a further bridge to a metal, which can be much lower. Most of that search ran on a quicker network that we taught to copy the potential, which then refined the lowest. A second search tried more of the waters on each metal, and other ways of sharing them and their protons, at the minima and saddles of the likelier paths, and a third did so again at those that then seemed to decide the barrier. DFT converged those that seemed clearly lower, and ωB97M-V chose among them. B3LYP-D4 binds each of a metal's ligands about 10 kJ/mol more weakly than ωB97M-V. That, and its liking for H₃O⁺, were then allowed for in choosing those forms, the paths and the side wells. All structures are closed shells, so no path by way of radicals, or of the solid's own electrons and holes, was searched.", "structures_and_vibrations": "B3LYP-D4 in PySCF, in a C-PCM continuum of water with SMD's radii (but at least 2 Å for metals), then converged the lowest candidates, followed each saddle downhill to both its ends by relaxations in short steps, and gave the vibrations, by differences of its forces. Its basis is def2-SVP on H to F, and def2-TZVP on heavier atoms without the main groups' f functions, with diffuse functions on N, chalcogens and halogens. Every structure, vibration and energy here is from DFT or beyond. ", "energies": "Final energies are single points by PySCF, in the def2-TZVPD basis with density fitting, in SMD's continuum of water at 25 °C, with SMD18's radii for Br and I and at least 2 Å for each metal. Elements past Kr have def2's scalar-relativistic core potentials, and there is no other relativity, no spin–orbit coupling and no counterpoise correction. The second continuum is C-PCM, with 1.2 times the van der Waals radii (1.32 Å for H, and at least 2.4 Å for metals) and no surface tensions. The values in a vacuum are on the same structures. There most ions with two or more negative charges don't bind their last electrons, which only the basis holds in. CCSD(T) is a composite estimate of its basis limit in a vacuum, with ωB97M-V's solvation energy added: Hartree–Fock in quadruple zeta, MP2's correlation extrapolated from triple and quadruple zeta (both by PySCF), and Psi4's DLPNO-CCSD(T) less its local MP2 in triple zeta, with its normal cut-offs, but for a tight one on pairs and looser ones on triples. The bases are jun-cc-pV(n+d)Z for H, B to F and Al to Cl, cc-pwCVnZ for the d block, and aug-cc-pwCVnZ less its highest diffuse shell for the heavier p block, with core potentials from Cu on. The d block's outer cores and the heavier p block's d shells are correlated, and other cores are frozen. On 14 small reactions of ours, the local approximation was 0.014 eV (0.6% of their mean size) from canonical CCSD(T) on average, and at most 0.04 eV (3%), and bound every complex a little too weakly.", "charges_and_bond_orders": "Charges, Wiberg's bond orders (both in intrinsic atomic orbitals) and frontier levels are ωB97M-V's in SMD. Atoms are numbered by their lines in that point's own structure, and angles are in degrees.", "free_energies": "A free energy adds to each method's energy the zero-point and thermal terms of a rigid rotor and harmonic oscillator, with Grimme's free-rotor entropy for soft modes, at 1 mol/L. Each state is the lowest arrangement that was found for it, with no symmetry number or entropy of conformers, so values are for one bond. Changes of conformer and of hydrogen bonds, the moves of protons away from an intermediate's centre or within the reactants' and products' complexes, and a metal's uptake of water are all taken to be fast.", "barriers_and_rates": "The barrier is the largest rise in free energy along the path, from the separate reactants, their complex, or any intermediate that is reached before that rise's top. B3LYP-D4, with estimated thermal terms, judges which minima off the path are so reached. But where such a minimum seemed deep enough to raise the barrier, and its way in lay within about 30 kJ/mol of that top, ωB97M-V at 25 °C settles it for all methods. Every method's barrier is along the path that is lowest by ωB97M-V, which needn't be its own lowest. Rates are Eyring's, with no tunnelling or recrossing. The continuum is that of pure water at 25 °C at every temperature, which is a rough stand-in for a hot or concentrated bath, and its own entropy is counted in the energy. Bringing molecules together costs a gas's entropy here, so a barrier from the separate reactants probably grows too fast with temperature, by roughly 15 kJ/mol in 100 K, and these rates give no reliable activation energy."}, "known_errors": "These calculations missed their check against measurements, in every method. On 31 measured rates of molecules in water, ωB97M-V's barriers are 13 kJ/mol (17%) off on average, which is over a hundredfold in rate. It orders 49 of 53 clearly different pairs of molecules' rates rightly, but its differences are about as far off as the measured ones are large. Against 19 etch rates of Si, Ge and their compounds, each taken as one site's barrier, it's 27 kJ/mol (30%) off, and orders only 16 of 21 clear pairs rightly, so it doesn't predict selectivities. Its 22 activation energies are 30 kJ/mol (51%) too low on average. No molecule tested an oxidation, fluoride's attack on Si, or any bond of Si or Ge but Si–O, and nothing tested HfO₂, ZrO₂, a low-k film or any III–V compound but AlN. For metals, ωB97M-V's barriers are 15 kJ/mol (29%) too low on average for eight exchanges on dissolved Al and Ga. Against nine etch rates of metals' oxides they are 44 (54%) too low, and order only 8 of 14 clear pairs rightly. Water's own path also runs in such a bath, so a barrier above water's doesn't mean that this etchant slows the step. In our own tests, three new searches in place of the one, with an earlier and less thorough way of following them up, moved 102 barriers by 4 kJ/mol (6%) on average, 13 of them by over 10, and by at most 26. Converging and vibrating the structures again in a triple-zeta basis on every atom moved 21 smaller cases' barriers by 1.2 kJ/mol (1.4%) on average, and by at most 4. The forces leave out the grid's response. Adding it, on a finer grid, moved 34 structures' free energies by 0.3 kJ/mol on average (0.4% of a typical barrier), and by at most 3.", "separate_reactants": {"about": "The zero of every level is the cluster alone at 1 mol/L, and the etchant together with its waters at 1 mol/L, each in the continuum. Its metal has taken up no more water there, so the other levels include any that it then binds.", "cluster": {"centre": "Sn6", "centre's_charge": 2.03, "centre's_neighbours": [{"atoms": "Sn6–O5", "group": "O(Ga), which leaves", "length_ang": 1.947, "bond_order": 0.76, "charge": -1.02, "hydrogen_bonds_accepted": 0}, {"atoms": "Sn6–O7", "group": "OH", "length_ang": 1.979, "bond_order": 0.71, "charge": -0.91, "hydrogen_bonds_accepted": 0, "angle_from_the_leaving_atom": 117}, {"atoms": "Sn6–O8", "group": "OH", "length_ang": 1.977, "bond_order": 0.72, "charge": -0.91, "hydrogen_bonds_accepted": 0, "angle_from_the_leaving_atom": 114}, {"atoms": "Sn6–O9", "group": "OH", "length_ang": 2.014, "bond_order": 0.6, "charge": -0.88, "hydrogen_bonds_accepted": 1, "angle_from_the_leaving_atom": 103}], "highest_filled_eV": -10.922, "lowest_empty_eV": -0.224}, "etchant_with_its_waters": {"molecules": "OH⁻ + 3 H₂O", "highest_filled_eV": -9.85}}, "mechanism": "hydrolysis, in which the metal's uptake of water isn't counted as a step of its own", "lowest_path_found": [{"point": "the reactants' complex", "molecules": "GaSnH₁₀O₉⁻ + 2 H₂O", "free_energy_at_25_C_kJ_per_mol": {"ωB97M-V": -119.3, "PBE0-D3(BJ)": -106.2, "r²SCAN-D4": -125.6, "LC-ωPBE-D3(BJ)": -110.1, "ωB97M-V in C-PCM": -141.4}, "energy_without_thermal_terms_by_ωB97M-V_kJ_per_mol": -204.3, "centre": "Sn6", "centre's_charge": 1.95, "centre's_neighbours": [{"atoms": "Sn6–O5", "group": "OH(Ga), which leaves", "length_ang": 2.159, "bond_order": 0.37, "charge": -0.84, "hydrogen_bonds_accepted": 0}, {"atoms": "Sn6–O7", "group": "OH", "length_ang": 2.047, "bond_order": 0.57, "charge": -0.98, "hydrogen_bonds_accepted": 0, "angle_from_the_leaving_atom": 173}, {"atoms": "Sn6–O8", "group": "OH", "length_ang": 2.06, "bond_order": 0.54, "charge": -0.93, "hydrogen_bonds_accepted": 1, "angle_from_the_leaving_atom": 85}, {"atoms": "Sn6–O9", "group": "OH", "length_ang": 2.041, "bond_order": 0.58, "charge": -0.98, "hydrogen_bonds_accepted": 0, "angle_from_the_leaving_atom": 91}, {"atoms": "Sn6–O11", "group": "OH₂", "length_ang": 2.239, "bond_order": 0.32, "charge": -0.74, "hydrogen_bonds_accepted": 0, "angle_from_the_leaving_atom": 84}, {"atoms": "Sn6–O13", "group": "OH", "length_ang": 2.058, "bond_order": 0.53, "charge": -0.91, "hydrogen_bonds_accepted": 1, "angle_from_the_leaving_atom": 85}]}, {"point": "saddle 1", "what": "Between the two ends of its descents, Sn6–O5 breaks.", "unstable_mode_per_cm": "79i", "that_mode_mostly_changes": ["O5–Sn6"], "free_energy_at_25_C_kJ_per_mol": {"ωB97M-V": -73.3, "PBE0-D3(BJ)": -63.6, "r²SCAN-D4": -79.7, "LC-ωPBE-D3(BJ)": -64.0, "ωB97M-V in C-PCM": -94.4}, "energy_without_thermal_terms_by_ωB97M-V_kJ_per_mol": -163.0, "centre": "Sn6", "centre's_charge": 1.95, "centre's_neighbours": [{"atoms": "Sn6–O5", "group": "OH(Ga), which leaves", "length_ang": 3.078, "bond_order": 0.06, "charge": -0.9, "hydrogen_bonds_accepted": 1}, {"atoms": "Sn6–O7", "group": "OH", "length_ang": 2.007, "bond_order": 0.64, "charge": -0.95, "hydrogen_bonds_accepted": 0, "angle_from_the_leaving_atom": 167}, {"atoms": "Sn6–O8", "group": "OH", "length_ang": 2.038, "bond_order": 0.59, "charge": -0.97, "hydrogen_bonds_accepted": 0, "angle_from_the_leaving_atom": 97}, {"atoms": "Sn6–O9", "group": "OH", "length_ang": 2.006, "bond_order": 0.63, "charge": -0.91, "hydrogen_bonds_accepted": 1, "angle_from_the_leaving_atom": 76}, {"atoms": "Sn6–O11", "group": "OH", "length_ang": 2.005, "bond_order": 0.65, "charge": -0.96, "hydrogen_bonds_accepted": 0, "angle_from_the_leaving_atom": 61}, {"atoms": "Sn6–O12", "group": "OH₂", "length_ang": 2.243, "bond_order": 0.32, "charge": -0.75, "hydrogen_bonds_accepted": 0, "angle_from_the_leaving_atom": 82}]}, {"point": "the products' complex", "molecules": "SnH₈O₆ + GaH₄O₄⁻ + H₂O", "free_energy_at_25_C_kJ_per_mol": {"ωB97M-V": -103.3, "PBE0-D3(BJ)": -89.0, "r²SCAN-D4": -109.0, "LC-ωPBE-D3(BJ)": -92.6, "ωB97M-V in C-PCM": -118.6}, "energy_without_thermal_terms_by_ωB97M-V_kJ_per_mol": -190.4, "centre": "Sn6", "centre's_charge": 1.93, "centre's_neighbours": [{"atoms": "Sn6–O5", "group": "OH(Ga), which leaves", "length_ang": 6.378, "bond_order": 0, "charge": -0.94, "hydrogen_bonds_accepted": 0}, {"atoms": "Sn6–O7", "group": "OH", "length_ang": 2.043, "bond_order": 0.57, "charge": -0.99, "hydrogen_bonds_accepted": 0}, {"atoms": "Sn6–O8", "group": "OH", "length_ang": 2.04, "bond_order": 0.57, "charge": -0.98, "hydrogen_bonds_accepted": 0}, {"atoms": "Sn6–O9", "group": "OH₂", "length_ang": 2.239, "bond_order": 0.32, "charge": -0.75, "hydrogen_bonds_accepted": 0}, {"atoms": "Sn6–O11", "group": "OH", "length_ang": 2.048, "bond_order": 0.57, "charge": -0.99, "hydrogen_bonds_accepted": 0}, {"atoms": "Sn6–O12", "group": "OH", "length_ang": 2.028, "bond_order": 0.61, "charge": -0.98, "hydrogen_bonds_accepted": 0}, {"atoms": "Sn6–O13", "group": "OH₂", "length_ang": 2.27, "bond_order": 0.3, "charge": -0.75, "hydrogen_bonds_accepted": 0}]}], "barrier": {"at_25_C_kJ_per_mol": {"ωB97M-V": 46.0, "PBE0-D3(BJ)": 42.5, "r²SCAN-D4": 45.9, "LC-ωPBE-D3(BJ)": 46.1, "ωB97M-V in C-PCM": 47.0}, "range_over_the_methods_kJ_per_mol": 4.5, "that_range_as_percent_of_ωB97M-V's_barrier": 10, "by_ωB97M-V_it_runs": "from the reactants' complex to saddle 1", "its_parts_by_ωB97M-V_kJ_per_mol": {"energy_in_a_vacuum": 50.6, "the_continuum": -9.4, "zero_point_energy": 1.5, "thermal_enthalpy": -3.1, "minus_T_times_entropy": 6.3}, "the_same_rise_by_the_structures'_B3LYP-D4_kJ_per_mol": 43.4}, "rates": [{"celsius": 25, "barrier_by_ωB97M-V_kJ_per_mol": 46.0, "log10_of_the_rate_per_second_with_1_mol_per_L_of_etchant": {"ωB97M-V": 4.7, "PBE0-D3(BJ)": 5.3, "r²SCAN-D4": 4.7, "LC-ωPBE-D3(BJ)": 4.7, "ωB97M-V in C-PCM": 4.6}}, {"celsius": 80, "barrier_by_ωB97M-V_kJ_per_mol": 47.1, "log10_of_the_rate_per_second_with_1_mol_per_L_of_etchant": {"ωB97M-V": 5.9, "PBE0-D3(BJ)": 6.4, "r²SCAN-D4": 5.9, "LC-ωPBE-D3(BJ)": 5.9, "ωB97M-V in C-PCM": 5.8}}], "net_reaction": {"about": "That bond's reaction with the neutral reagent, between separate molecules in the continuum with no explicit water, each at 1 mol/L but for water, which is pure. Against eight measured equilibria, ωB97M-V's net reactions are 28 kJ/mol (109%) too favourable for the four in which HF replaces a borate's OH, and 6 (47%) off on average for the rest.", "smiles": "O + [OH][Ga]([OH])(<-[OH2])[O][Sn]([OH])([OH])[OH] >> [OH][Ga]([OH])([OH])<-[OH2] + [OH][Sn]([OH])([OH])[OH]", "free_energy_at_25_C_kJ_per_mol": {"ωB97M-V": -2.6, "PBE0-D3(BJ)": 0.6, "r²SCAN-D4": 1.3, "LC-ωPBE-D3(BJ)": -0.8, "CCSD(T)": -0.9, "ωB97M-V in C-PCM": 2.8}, "energy_without_thermal_terms_by_ωB97M-V_kJ_per_mol": 31.8}, "starts_in_the_search": 11900, "series": ["Sn(OH)₃ bound to a metal through O, in which what changes is the group that leaves", "Sn(OH)₃–OGa(OH)₂(H₂O) with each etchant"], "structures_ang": {"the separate cluster": ["O -2.381 1.336 1.273", "Ga -0.571 1.055 1.256", "O 0.352 1.972 2.545", "O -0.323 -0.885 1.705", "O 0.093 1.187 -0.459", "Sn 0.499 -0.240 -1.719", "O -0.702 -0.440 -3.279", "O 2.225 -0.021 -2.659", "O 0.503 -1.881 -0.553", "H -2.714 1.474 2.173", "H 1.310 1.914 2.405", "H 0.316 -1.042 2.421", "H -0.012 -1.418 0.903", "H -1.635 -0.501 -3.011", "H 2.954 0.146 -2.037", "H 0.086 -2.656 -0.966"], "the reactants' complex": ["O 1.429 -2.661 -2.127", "Ga 0.261 -1.320 -1.649", "O -1.293 -1.774 -0.740", "O -0.303 -0.340 -3.115", "O 1.145 -0.167 -0.388", "Sn 0.388 1.166 1.132", "O -0.549 2.369 2.497", "O 0.464 2.612 -0.333", "O 2.284 1.612 1.739", "O -1.488 1.917 -2.076", "O -1.609 0.595 0.296", "O -0.411 -3.024 1.585", "O 0.223 -0.533 2.282", "H 1.761 -3.132 -1.348", "H -1.063 -2.349 0.026", "H 0.421 -0.139 -3.727", "H -0.136 -2.106 1.868", "H -1.510 2.342 2.370", "H -1.076 1.141 -2.533", "H 2.576 0.977 2.411", "H 2.041 0.087 -0.660", "H -1.765 1.110 -0.543", "H -0.191 -0.310 3.130", "H -1.600 -0.371 -0.024", "H 0.317 3.482 0.069", "H 0.418 -3.498 1.426", "H -0.735 2.316 -1.570"], "saddle 1": ["O 2.693 -2.864 1.685", "Ga 1.414 -1.818 0.858", "O 0.923 -0.310 1.869", "O -0.188 -2.672 0.389", "O 1.959 -1.279 -0.839", "Sn -0.218 0.684 -1.780", "O -1.905 1.611 -2.346", "O 0.987 1.860 -2.928", "O 0.543 1.562 -0.145", "O -1.703 0.425 2.043", "O 0.067 -1.015 -2.807", "O -1.510 -0.574 -0.445", "O -1.297 3.071 1.145", "H 2.494 -2.988 2.625", "H 1.591 -0.054 2.522", "H -0.636 -3.065 1.152", "H -1.696 -0.140 0.437", "H -2.682 1.200 -1.936", "H -0.752 0.163 2.133", "H 0.699 0.919 0.591", "H 2.750 -0.722 -0.832", "H 0.823 -1.421 -2.331", "H -1.987 3.319 0.511", "H -1.065 -1.448 -0.185", "H 0.973 1.564 -3.851", "H -0.609 2.602 0.600", "H -1.670 1.390 1.863"], "the products' complex": ["O -2.840 0.997 0.664", "Ga -1.481 0.836 1.931", "O -0.803 -0.907 1.780", "O -0.090 1.974 1.399", "O -2.166 1.203 3.610", "Sn 1.780 -0.761 -1.000", "O 3.572 0.211 -1.130", "O 1.286 -0.621 -2.974", "O 0.729 1.215 -0.949", "O -1.796 0.527 -1.719", "O 2.412 -2.696 -1.231", "O 1.934 -0.705 1.021", "O -0.337 -1.531 -0.712", "H -3.310 1.841 0.740", "H -1.226 -1.541 2.378", "H 0.635 1.980 2.043", "H 1.055 -0.794 1.442", "H 3.828 0.312 -2.059", "H -2.409 0.649 -2.458", "H 0.485 1.520 -0.009", "H -1.464 1.248 4.276", "H 2.750 -3.037 -0.388", "H -0.960 -0.951 -1.216", "H -0.146 1.137 -1.403", "H 1.455 -1.469 -3.411", "H -0.600 -1.393 0.253", "H -2.292 0.754 -0.877"]}, "run_times": ["search by a learned potential (OrbMol-v2) plus a model of solvation (27 atoms): 745 s on 32 vCPUs (Intel Xeon).", "convergence of saddles, with the descents to their ends, by B3LYP-D4 in C-PCM water, in PySCF (27 atoms): 469 s on 16 vCPUs (AMD EPYC).", "relaxation of the lowest candidates by B3LYP-D4 in C-PCM water, in PySCF, 2 runs (27 atoms): 436 to 623 s each on 16 vCPUs (AMD EPYC).", "search by a learned potential (OrbMol-v2) plus a model of solvation, 5 runs (11 to 27 atoms): 147 to 701 s each on 16 vCPUs (AMD EPYC).", "vibrations by B3LYP-D4 in C-PCM water, in PySCF, 3 runs (27 atoms): 662 to 727 s each on 32 vCPUs (AMD EPYC).", "def2-TZVPD single points in PySCF, in four functionals in SMD water, and in ωB97M-V also in C-PCM and a vacuum, 3 runs (27 atoms): 884 to 925 s each on 8 vCPUs (AMD EPYC).", "relaxation of the lowest candidates by B3LYP-D4 in C-PCM water, in PySCF (16 atoms): 330 s on 8 vCPUs (AMD EPYC).", "vibrations by B3LYP-D4 in C-PCM water, in PySCF (16 atoms): 358 s on 16 vCPUs (Intel Xeon).", "relaxation of the lowest candidates by B3LYP-D4 in C-PCM water, in PySCF, 4 runs (3 to 11 atoms): 17 to 134 s each on 4 vCPUs (AMD EPYC).", "vibrations by B3LYP-D4 in C-PCM water, in PySCF, 4 runs (3 to 11 atoms): 7 to 166 s each on 4 vCPUs (AMD EPYC, Intel Xeon).", "search by a learned potential (OrbMol-v2) plus a model of solvation, 3 runs (3 to 10 atoms): 10 to 220 s each on 4 vCPUs (AMD EPYC).", "def2-TZVPD single points in PySCF, in four functionals in SMD water, and in ωB97M-V also in C-PCM and a vacuum, 5 runs (3 to 16 atoms): 18 to 539 s each on 4 vCPUs (AMD EPYC)."]}